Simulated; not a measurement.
{"step": "SiHI2* → SiI2* + H*", "covered_by": "Si*, 10 in the cell, or 10.3 a nm²", "face": "CsCl-type RuSi(110)", "about": "Part of a network of reactions for the thermal atomic layer deposition of RuSi on itself. The slab was cut from the crystal at rev-vdW-DF2's lattice (a = 2.931 Å), and is 6.3 Å thick, with its lowest 50% of atoms held and Ru and Si outermost. In rev-vdW-DF2 it had the lowest surface energy of 8 endings of 5 low-index faces that aren't polar, each in its smallest cell, at chemical potentials midway between those of the film's equilibria with its two neighbouring solids. In rev-vdW-DF2's tests of this slab with Cl, CO and an adatom, a finer k-mesh than the energies' moved an energy of adsorption by up to 0.03 eV (1.5%), a wider cell (where the site was the same) by 0.02 eV (1.1%), and more held layers by 0.04 eV (2.2%), where the percentages are of those energies' mean size. The film is taken to be this form of the crystal, though it may grow in another, or be amorphous.", "method": "Plane-wave PAW DFT in our DFT code. rev-vdW-DF2 made the structures and vibrations, from starts that learned potentials proposed, and r²SCAN+rVV10, optB88-vdW and RPBE are single points on those structures. optB88-vdW is close kin to rev-vdW-DF2, so their agreement shows little. RPBE has no dispersion, so it binds large fragments too weakly, to the slab and to each other. A star marks what is adsorbed. Energies are electronic, with no zero-point energy unless they say so. PET-MAD ran with D3 dispersion. The slab is Ru32Si32, with its lowest 32 atoms held, in a cell of 0.97 nm² by 25 Å, with a dipole correction. Its k-mesh is 2×2 shifted for structures and 3×3 for energies, which are extrapolated from a Gaussian smearing of 0.2 eV. Each energy had a search for lower electronic states. rev-vdW-DF2's also tested for a magnet, and the other methods have spin only where it found one. In a bond or a structure the slab's atoms are marked (s) and the layer's (l), and z is from the slab's highest atom under the layer alone. Atoms count as bonded within 1.22 times the sum of their covalent radii plus 0.1 Å, and hollows of different stacking aren't told apart. Wavenumbers are with the slab held still, so by the reduced mass the stretch of a bond to one of its atoms is too low, by up to about half where that atom is much the lighter. The layer is held still too, so the stretch of a heavy atom's bond to one of its light atoms can be several times too low. The layer serves as the surface. Its atoms stay near their places in the lowest arrangement found in which all touch the slab, and none of the slab's moves by over about 1.8 Å. Each energy is taken against that layer alone. Whatever the equation names is added to the whole layer. Whether such a layer would form, or last at a process's temperature, isn't tested here. Each reactant and product is at its lowest found, in a cell of its own with the whole layer.", "the_layer_alone_in_rev-vdW-DF2": {"copies_by_their_bonds": {"Si to 2 Ru and 1 Si": 8, "Si to 1 Ru": 2}, "contacts_of_bonding_length_between_copies": {"Si–Si": 13}}, "search": "The learned potential PET-MAD began 18 scans and 40 guesses with the bonds half made, and refined the lowest. DFT tried 1 of its lowest paths, and a lower one may exist. Moves between sites are taken to be faster than the step.", "known_errors": ["Against 15 barriers of small molecules on Ru, Rh, Ir and NiAl, derived from measurements (three are those of functionals that match molecular beams, one of them RPBE), the mean absolute error was 0.41 eV (46% of the mean size) in rev-vdW-DF2, 0.50 (55%) in r²SCAN+rVV10, 0.35 (39%) in optB88-vdW and 0.16 (18%) in RPBE. On average rev-vdW-DF2 put the 7 from the gas 0.56 eV (77%) too low, the 5 splittings on the surface 0.29 eV (31%) too low and the 3 recombinations 0.28 eV (22%) too high. In rev-vdW-DF2, 29 differences between them of over 0.2 eV (0.87 on average) were 58% off, and 86% had the right sign. So rev-vdW-DF2 missed our pass mark (0.2 eV and 25%, with differences under 50% off and 85% right in sign). RPBE met it. Trends between faces are barely tested. No measured case had a halogen, a precursor or a large ligand, or was on Mo or a silicide.", "That check is of clean faces. Among spectators only two values were checked, water's binding among O on Ru and CO's barrier to burning among O on Rh (with 0.44 of a layer, against the measured 0.5), and the mean absolute error was 0.18 eV (20% of the mean size) in rev-vdW-DF2, 0.33 (37%) in r²SCAN+rVV10, 0.18 (21%) in optB88-vdW and 0.27 (30%) in RPBE. These are too few for a pass.", "A lower arrangement may exist. A fragment that is no step's reactant has seldom had such a start.", "Of 161 random states and tops on covered faces, a search twice as long from another seed found one lower by over 0.1 eV for 29 (18%), by 1.12 eV at most, and only a higher one for 25. It found one for 1 of the 2 that had none.", "In 14 random cases with no spin in the narrower cells, VASP's r²SCAN+rVV10 gave the saddles' heights over their two ends within 0.008 eV of this program's on average (1.0% of their mean size), and 0.04 eV at worst."], "outcome": "The top is a saddle that was converged on DFT's forces, with a negative curvature along its mode. DFT relaxations from its two sides gave the structures before and after it. Those could stop at 0.05 eV/Å, so either may be a shelf and no true minimum.", "top_above_the_reactants_eV": {"covered": {"rev-vdW-DF2": 0.51, "r²SCAN+rVV10": 0.54, "optB88-vdW": 0.66}, "clean": {"rev-vdW-DF2": 0.78, "r²SCAN+rVV10": 0.85, "optB88-vdW": 0.8, "RPBE": 0.56}}, "top_above_the_products_eV": {"covered": {"rev-vdW-DF2": 1.19, "r²SCAN+rVV10": 1.4, "optB88-vdW": 1.3, "RPBE": 1.68, "range": "0.49 eV, 35% of their mean size (0.21 eV without RPBE)"}}, "reaction_energy_eV": {"covered": {"rev-vdW-DF2": -0.68, "r²SCAN+rVV10": -0.87, "optB88-vdW": -0.63, "signs": "agree"}}, "rise_of_the_top_from_the_clean_face_eV": {"rev-vdW-DF2": 0.71, "r²SCAN+rVV10": 0.68, "optB88-vdW": 0.72, "RPBE": 1.13, "range": "0.45 eV, 56% of their mean size (0.04 eV without RPBE)", "signs": "agree"}, "rates": {"about": "By transition-state theory, at kT/h over the highest in free energy of the top and the two sides, with no tunnelling, diffusion or count of equivalent paths. Where two fragments meet, a constant is per site, and is to be multiplied by both coverages. The adsorbate's atoms vibrate harmonically on a rigid slab, with imaginary modes and those under 50 cm⁻¹ raised to that, which understates the entropy of what is loosely bound. They leave out the layer's own vibrations and the entropy of its arrangements.", "°C": [200, 300, 400], "forward": {"rev-vdW-DF2_zero_point_change_to_the_top_eV": -0.05, "rev-vdW-DF2_prefactor_over_the_top_at_300_°C_per_s": "1.8e+12", "log10_rate_constant_per_s": {"rev-vdW-DF2": [7.3, 8.2, 8.8], "r²SCAN+rVV10": [7.0, 8.0, 8.6], "optB88-vdW": [5.7, 6.8, 7.7], "RPBE": [2.2, 4.0, 5.2], "range": [5.1, 4.2, 3.6], "range_without_RPBE": [1.6, 1.4, 1.1]}}, "backward": {"rev-vdW-DF2_zero_point_change_to_the_top_eV": -0.04, "rev-vdW-DF2_prefactor_over_the_top_at_300_°C_per_s": "3.0e+12", "log10_rate_constant_per_s": {"rev-vdW-DF2": [0.2, 2.4, 3.9], "r²SCAN+rVV10": [-2.1, 0.5, 2.3], "optB88-vdW": [-0.9, 1.4, 3.1], "RPBE": [-5.1, -2.0, 0.2], "range": [5.3, 4.4, 3.7], "range_without_RPBE": [2.3, 1.9, 1.6]}}}, "in_rev-vdW-DF2": {"apart": {"SiHI2*": "Si to 1 Si", "H*": "H to 1 Si", "SiI2*": "Si to 2 Si"}, "along_the_path": {"before": {"eV_against_the_top_on_the_structures_mesh": -0.55, "parting_Si2–H3_Å": 1.5, "bonded": "Si to 2 Si"}, "top": {"eV_against_the_top_on_the_structures_mesh": 0.0, "parting_Si2–H3_Å": 1.94, "bonded": "Si to 1 Ru and 2 Si; H to 1 Si"}, "after": {"eV_against_the_top_on_the_structures_mesh": -0.01, "parting_Si2–H3_Å": 2.4, "bonded": "Si to 1 Ru and 3 Si; H to 1 Si"}}, "at_the_top": {"bonds_to_the_slab_Å": {"Si2–Si(l)": [2.37, 2.71], "Si2–Ru(s)": [2.47], "H3–Si(l)": [1.57]}, "own_bonds_Å": {"I1–Si2": 2.63, "Si2–I4": 2.62}, "bader_charge_e": -0.62, "bader_charges_e": {"I1": -0.39, "Si2": 0.75, "H3": -0.62, "I4": -0.36}, "work_function_eV": {"the_layer_alone": 4.78, "with_it": 4.81}, "wavenumbers_cm-1": "17 38 51 64 66 92 138 268 337 582 671 1616", "structure_Å": "I1 0.00 0.00 3.64; Si2 -0.01 2.37 2.49; H3 -0.43 4.16 3.13; I4 2.20 3.09 3.70; Ru(s) -0.35 3.00 0.13; Si(l) -0.22 4.99 1.82; Si(l) -2.31 2.13 1.98"}}, "doubts": ["Some of these results are doubtful; see the notes after them."], "notes_on_the_results": {"doubts": ["On a rigid slab the saddle has no imaginary mode, so its lowest one is left out of the rates.", "In rev-vdW-DF2 the minimum just after the top is shallow, and lies about 1.18 eV above the products' own states. The way on from there wasn't followed, so the barrier may be too low."]}, "run_times": ["a search for a fragment's layers with the learned potential PET-MAD (84 atoms): 1,604 s on 16 vCPUs (AMD EPYC).", "anneals by molecular dynamics, and relaxations with a learned potential, and not DFT (74 atoms): 98 s on one shared H100.", "relaxations with a learned potential, and not DFT (74 atoms): 1 s on one shared H100.", "rev-vdW-DF2 relaxation of a slab in our DFT code, 5 runs (74 atoms): 42 to 86 s each on 16 vCPUs (AMD EPYC, Intel Xeon).", "rev-vdW-DF2 single point on a slab in our DFT code, with a search for lower electronic states, 4 runs (74 to 78 atoms): 41 to 216 s each on 16 vCPUs (AMD EPYC, Intel Xeon).", "a search for a fragment's poses with the learned potential PET-MAD (78 atoms): 544 s on 16 vCPUs (AMD EPYC).", "a search for a step's saddles with the learned potential PET-MAD (78 atoms): 1,206 s on 16 vCPUs (Intel Xeon).", "rev-vdW-DF2 search for a saddle and its ends in our DFT code, with the learned potential PET-MAD choosing the steps (78 atoms): 525 s on 16 vCPUs (AMD EPYC).", "r²SCAN+rVV10 single point on a slab in our DFT code, with a search for lower electronic states, 2 runs (74 to 78 atoms): 75 to 126 s each on 16 vCPUs (AMD EPYC).", "optB88-vdW single point on a slab in our DFT code, with a search for lower electronic states, 2 runs (74 to 78 atoms): 34 to 46 s each on 16 vCPUs (AMD EPYC).", "RPBE single point on a slab in our DFT code, with a search for lower electronic states, 2 runs (74 to 78 atoms): 33 to 34 s each on 16 vCPUs (AMD EPYC, Intel Xeon).", "rev-vdW-DF2 force constants of an adsorbate by finite differences in our DFT code (78 atoms): 458 s on 16 vCPUs (Intel Xeon)."]}